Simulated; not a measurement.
{"formula": "SnP2O7", "space_group": "P-1", "property": "orbital make-up of the electronic states", "method": {"name": "r²SCAN, with Löwdin's projections of the states", "program": "our DFT code", "known_error": "In our tests on 61 crystals, our DFT code and VASP agreed within 0.05 eV on a centre and 1 point on a share nine times in ten, but another choice of orbitals often changes a share by 10 to 60% of itself, and typically moves a centre by 0.1 eV, or by 0.3 for an early metal's d and 0.7 for a metal's p."}, "notes": ["Our DFT code projects the states on free atoms' orbitals, made orthogonal by Löwdin's method, and our own script averages over energy, so counts and shares are approximate.", "A shell's centre is the mean energy of the middle 80% of its filled states, over all its element's atoms, and its marks are the means around their 10% and 90% points. Its count includes its share of the bonds, so a formally empty shell has one too.", "What a shell has below the lowest energy that is counted, as in the 2s bands of N, O and F, is left out, so its count can be short.", "Energies are from the valence-band top, and states are counted down to −12 eV, or −17 for Sn 5s. A shell may have gaps between its marks, so its centre is a mean and needn't be a level. Weight in a distant band can pull a mark far out, and the centre too.", "The shares of the highest filled and the lowest empty state are means over any states that are degenerate with them. Those within 0.3 eV can differ, since a flatter band nearby can outweigh that state.", "The rest of the states lies in shells that aren't named, such as most elements' outer s, or in no orbital, as between the atoms.", "These states are calculated without spin–orbit coupling, which would split Sn 5p.", "The remaining notes are on the crystal's structure and ground state.", "The gap in r²SCAN is typically 20 to 30% too narrow, by our tests."], "values": {"filled_shells": {"Sn 5s": {"electrons_per_atom": 0.6, "centre_eV": -8.11, "lower_mark_eV": -9.9, "upper_mark_eV": -4.4}, "Sn 5p": {"electrons_per_atom": 0.9, "centre_eV": -5.47, "lower_mark_eV": -7.6, "upper_mark_eV": -2.3}, "P 3p": {"electrons_per_atom": 1.1, "centre_eV": -5.17, "lower_mark_eV": -8.8, "upper_mark_eV": -2.2}, "O 2p": {"electrons_per_atom": 5.0, "centre_eV": -2.61, "lower_mark_eV": -7.0, "upper_mark_eV": -0.4}}, "shares_within_0.3_eV_of_the_valence_band_top_percent": {"O 2p": 98, "the rest": 2}, "shares_within_0.3_eV_of_the_conduction_band_bottom_percent": {"Sn 5s": 46, "O 2p": 16, "P 3p": 1, "Sn 5p": 1, "the rest": 35}, "shares_of_the_highest_filled_state_percent": {"O 2p": 99, "the rest": 1}, "shares_of_the_lowest_empty_state_percent": {"Sn 5s": 46, "O 2p": 15, "P 3p": 1, "the rest": 38}}, "structure": {"cell": {"a": 5.116, "b": 6.764, "c": 8.415, "alpha": 68.66, "beta": 88.81, "gamma": 88.8}, "sites": [["Sn", "2i", 0.2419, 0.2104, 0.2312], ["P", "2i", 0.2474, 0.1161, 0.6636], ["P", "2i", 0.2768, 0.4512, 0.8127], ["O", "2i", 0.0356, 0.9407, 0.2842], ["O", "2i", 0.0958, 0.6414, 0.7396], ["O", "2i", 0.1765, 0.2867, 0.9781], ["O", "2i", 0.2857, 0.344, 0.6733], ["O", "2i", 0.3099, 0.1494, 0.4804], ["O", "2i", 0.4372, 0.9623, 0.7866], ["O", "2i", 0.4439, 0.4843, 0.1746]], "relaxed_in": "r²SCAN", "starting_structure": "a calculated one from the Materials Project"}, "ground_state": {"method": "r²SCAN", "program": "our DFT code", "energy_above_hull_meV_per_atom": 0, "magnetic_order": "none"}, "run_times": {"this_property": ["Our DFT code, r²SCAN single point with density of states (20 atoms, 80 k-points, 693-point k-mesh for the density of states): 45 s on 16 vCPUs (AMD EPYC)."]}}